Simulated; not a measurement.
{"formula": "Sr3SbN", "space_group": "P6_3/mmc", "property": "refractive index and optical absorption", "method": {"name": "r²SCAN+rVV10 by independent particles, moved to HSE06's gap, without excitons, local fields, phonons or spin–orbit coupling", "program": "dft", "known_error": "In our tests on 54 crystals with direct gaps over 1.2 eV, it missed the refractive index measured below the gap by 3% on average, while Abbe numbers were about a quarter too high, and absorption near the edge was often only half the measured."}, "notes": ["If p, d or f levels of Sb form a band edge, spin–orbit coupling mixes them, which can shrink the spread between polarisations.", "The onsets share the error of HSE06's gap. In our tests on 150 semiconductors to which it gave 1 to 4 eV, HSE06 missed the measured gap by 0.3 eV on average, and was up to about 1 eV too narrow in ionic ones.", "The remaining notes are on the crystal's structure and ground state.", "Without spin–orbit coupling, a narrow gap in r²SCAN+rVV10 of a compound of Sb, Te, Hg or Tl can be too wide as well as too narrow."], "caution": "Some of these results are doubtful; see the notes after them.", "values": {"refractive_index_at_long_wavelengths": 2.83, "electronic_permittivity": 8.02, "refractive_index_at_589_nm": 3.35, "refractive_index_at_589_nm_by_polarisation": {"across c": 3.38, "along c": 3.32}, "birefringence_at_long_wavelengths": 0.153, "birefringence_at_589_nm": 0.06, "abbe_number": null, "onset_of_direct_absorption_at_1_per_μm_eV": 1.57, "onset_above_band_gap_eV": 0.06, "onset_of_direct_absorption_at_10_per_μm_eV": 2.25, "direct_absorption_at_589_nm_per_μm": 9.2, "efficiency_of_an_ideal_solar_cell_0.5_μm_thick_by_direct_absorption_percent": 29.4}, "structure": {"cell": {"a": 7.191, "c": 6.295}, "sites": [["Sr", "6h", 0.8439, 0.6878, 0.25], ["Sb", "2c", "1/3", "2/3", 0.25], ["N", "2a", 0, 0, 0]], "relaxed_in": "r²SCAN+rVV10", "starting_structure": "a calculated one from the Alexandria database"}, "ground_state": {"method": "r²SCAN+rVV10", "program": "dft", "energy_above_hull_meV_per_atom": 28, "magnetic_order": "none"}, "notes_on_the_results": {"notes": ["Every transition is moved up by 0.26 eV, which makes the least direct gap 1.51 eV, as in HSE06. That is also its band gap.", "The transition across r²SCAN+rVV10's least direct gap, at Γ, is allowed: its Kane energy 2|p|²/m is 3.72 eV, as a mean over polarisations (0.00 across c and 11 along c).", "Some polarisation reaches 1 per μm at 1.52 eV, and at 1.83 eV all of them do, a spread of 0.31 eV. By axis, it is first reached at 1.83 eV across c and 1.52 eV along c.", "Up to 9 eV, the mean ε₂, smoothed by 0.1 eV, has a peak of 15 at 3.6 eV.", "Light of 589 nm lies above the direct gap, so the index there is the real part of a complex one, which we haven't tested and which can change fast with the wavelength. The mean index rises by 0.0630 from 656 to 486 nm, for an Abbe number of 37.3, which doesn't count, since the crystal absorbs at or near those wavelengths.", "Sunlight (AM1.5G) offers 28.7 mA/cm² above the band gap of 1.51 eV, of which a film 500 nm thick on a mirror, with no reflection at its front, absorbs 26.4. With only the radiative loss of a perfect absorber with that gap, a film's efficiency would be 29.4%.", "Spin–orbit coupling, which is left out, narrows the least direct gap by 0.06 eV, and may move the onsets by as much.", "The remaining notes are on the crystal's structure and ground state.", "The crystal lies 28 meV per atom above another structure of this formula, one from the Materials Project in space group Pm-3m."]}, "run_times": {"this_property": ["HSE06 single point with band energies (10 atoms, 80 k-points, bands at 1 k-point): 18 s on 16 vCPUs (AMD EPYC).", "r²SCAN+rVV10 single point with independent-particle optics (10 atoms, 80 k-points, 131 bands, k·p interpolation between the k-points): 39 s on 4 vCPUs (AMD EPYC).", "r²SCAN+rVV10 single point with independent-particle optics (10 atoms, 80 k-points, 1 k-point for the optics, 46 empty bands): 17 s on 4 vCPUs (AMD EPYC).", "Together these used 8.5 vCPU-minutes."]}}